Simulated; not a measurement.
{"material": "amorphous SiO₂/largely crystalline HfO₂ with an oxide layer of 50% Ca and 50% Mg, at 10.9×10¹⁴ cations/cm²", "family": "thinner and thicker dipole layers between amorphous silica and largely crystalline hafnia", "design": {"dopant": "Ca", "codopant": "Mg", "share": 50, "cations": 12}, "added_cations_1e14_per_cm2": {"Ca": 5.44, "Mg": 5.44}, "method": "Learned potentials made this structure. NEP89 quenched the two films, and PET-MAD relaxed them, and then, with every mass set to 25 u, melted the middle of the stack at 5000 K, held it at 3200 K for 4.5 ps, cooled it to 1400 K in 9 ps and then to 100 K, and relaxed it. r²SCAN at 500 eV (PAW, Γ point, dipole correction) then relaxed it for up to 12 steps, towards 0.12 eV/Å. Atoms tagged 0 stayed where the potentials put them, and those tagged 2 moved as one body. The undoped stacks' and crystalline oxides' values were calculated beforehand in the DFT code, with the same PAW files. A threshold shift is the vacuum step of a blank, which is the same stack with a layer of HfO₂, less this stack's. The blank's layer has as many cations as this one. What HSE06 adds to the blank is taken from a blank with eight. No cell was tested for whether bonds still join the silica to the hafnia.", "check_against_measurements": "At this dose the method failed its check. With La, Al and Y, mean shifts from the blank were 0.37 V off, where predicting no shift gives 0.29, though the three came out in the measured order. From the stack with no layer, which wasn't the check's zero, they were 0.20 V off. The measured values were interpolated or scaled from other doses, and the other elements and quantities are unchecked at this one. No measured shift was compared for Ca. Measured with Mg alone, in other stacks: −0.2 V (Ritzenthaler et al., ICICDT 2015) and −0.5 V (Sato et al., VLSI Symposium 2008), both at unknown doses.", "limits": "There is no silicon channel, gate metal or fixed charge, and the layer was put at the interface by hand. The potentials have no explicit long-range electrostatics. PET-MAD's energies favour large dipoles more than r²SCAN's do, so it probably exaggerates differences between layers. The slab's free faces can set its gap. The melt's height is fixed by an assumed volume for each oxide, which the added thickness mostly repeats.", "note": "This is one small glass. Its step scatters from glass to glass by 0.6 to 1.2 V, depending on the layer, so only the mean of many is a prediction. A state's shares are as the DFT code divides it among the atoms, and another division would give other shares.", "zero_of_the_shifts": "The blank only adds HfO₂ to HfO₂, which should shift nothing, yet its vacuum step lies 0.41 ± 0.05 V from that of the stack with no layer, for an unknown cause. So the zero of these shifts is unsure by about that much, and those from the blank were mostly more negative than the measured ones.", "threshold_shift_of_all_cells_V": {"mean": -1.0, "standard_error": 0.08, "cells": 127, "mean_from_the_stack_with_no_layer": -0.579}, "r2SCAN": {"vacuum_step_hafnia_less_silica_eV": -0.984, "slab_gap_eV": 4.279, "highest_filled_state_shares": {"O": 0.95, "Si": 0.0, "Hf": 0.04, "Mg": 0.0, "Ca": 0.01}, "lowest_empty_state_shares": {"O": 0.48, "Si": 0.03, "Hf": 0.37, "Mg": 0.02, "Ca": 0.09}, "threshold_shift_V": -0.474, "largest_force_left_eV_per_angstrom": 0.078, "dopants": {"Ca": {"effective_coordination_number": 4.88, "oxygen_bond_angstrom": 2.355, "share_of_its_oxygens_on_Si": 0.44, "share_of_its_oxygens_on_Hf": 0.56}, "Mg": {"effective_coordination_number": 4.16, "oxygen_bond_angstrom": 1.976, "share_of_its_oxygens_on_Si": 0.7, "share_of_its_oxygens_on_Hf": 0.25}}, "Si_O_Si_bridges": 41, "oxygens_on_one_Si": 14, "O_O_bonds": 0}, "structure_from_the_learned_potentials": {"cell_angstrom": [10.5, 10.5, 29.0], "elements": "O O O O O O O O O Si O O Si Si O Si Si Si O O O O O O O Si O O O O O Si O O O O O O O O O O Si Si Si O Si O O O Si O O O Si Si O O Si Si Si O Si O Si Si O O Si O Si Si O Hf O O O O O O O Hf Hf O O O Hf Hf O Hf O O O Hf Hf O Hf O O O Hf O O O O O O Hf O O O O Hf O O Hf O Hf Hf O O O O Hf O Hf O O O O O Hf O Hf Hf O Hf Hf O Hf O Hf O O Mg Mg O Ca Mg O Ca O O O Mg Mg O O O Ca Mg Ca Ca O O Ca O O", "tags": "100100010010101110101101110110001101111000110010000000101110111110110000222121121221112121122211111112121211212221111122122112111222221221222122111111111111111111111111", "positions_angstrom": [[2.646, 2.054, 10.502], [7.977, 2.748, 6.835], [0.426, 9.484, 7.418], [1.286, 7.92, 10.52], [2.584, 2.646, 5.708], [4.185, 0.449, 6.169], [9.515, 9.741, 5.231], [1.577, 5.486, 9.813], [2.039, 4.202, 7.734], [7.746, 1.691, 8.031], [10.155, 9.451, 12.133], [6.371, 1.012, 7.574], [2.335, 0.827, 9.481], [0.568, 9.525, 5.791], [4.726, 2.154, 15.149], [5.265, 4.82, 9.612], [1.446, 6.414, 11.108], [9.56, 9.828, 8.205], [5.696, 0.596, 10.305], [1.297, 8.131, 5.294], [8.465, 6.027, 10.203], [3.377, 10.134, 9.578], [8.597, 4.931, 5.594], [7.588, 8.807, 11.759], [7.477, 2.338, 9.47], [2.816, 1.843, 12.166], [0.085, 3.268, 6.206], [4.77, 4.793, 14.204], [5.48, 5.632, 10.991], [8.351, 9.051, 7.45], [9.152, 0.88, 8.035], [5.559, 10.349, 6.827], [3.539, 3.221, 12.788], [8.97, 3.902, 11.834], [2.138, 6.81, 7.47], [1.095, 0.097, 10.361], [9.388, 9.203, 9.685], [6.702, 2.463, 12.043], [1.318, 1.896, 12.827], [9.245, 4.48, 8.178], [2.243, 1.184, 7.86], [7.773, 6.522, 7.545], [8.265, 5.552, 14.427], [3.999, 3.383, 14.427], [9.147, 3.828, 6.669], [1.614, 5.299, 5.411], [8.019, 3.01, 12.873], [8.038, 7.598, 5.208], [1.598, 0.23, 5.458], [6.657, 4.666, 8.805], [1.607, 3.85, 6.216], [4.051, 5.562, 8.728], [10.165, 6.702, 6.574], [6.602, 9.758, 5.687], [6.233, 2.139, 10.477], [1.216, 6.734, 6.134], [2.013, 9.105, 12.703], [2.691, 6.212, 12.08], [4.928, 9.729, 9.631], [2.69, 1.112, 6.291], [9.043, 5.526, 11.641], [0.07, 5.994, 11.876], [8.764, 9.657, 11.138], [5.152, 8.598, 10.699], [1.138, 9.278, 11.376], [8.066, 5.465, 8.725], [5.065, 3.239, 10.084], [8.605, 0.727, 11.182], [8.619, 6.443, 6.172], [5.19, 9.317, 8.059], [2.451, 5.576, 8.482], [8.099, 9.102, 5.838], [5.515, 4.082, 21.974], [4.045, 7.582, 23.362], [2.75, 2.336, 23.737], [4.095, 2.382, 20.01], [5.192, 9.332, 23.787], [4.113, 8.381, 18.662], [10.127, 2.966, 16.449], [8.045, 4.084, 21.784], [6.83, 4.053, 18.176], [6.632, 5.832, 22.265], [1.381, 2.335, 22.262], [1.577, 2.352, 20.105], [6.846, 5.855, 20.126], [4.358, 0.592, 18.291], [1.382, 9.334, 22.26], [8.141, 4.18, 19.733], [10.443, 2.332, 23.788], [2.791, 0.711, 19.65], [6.896, 0.751, 17.922], [2.75, 9.337, 23.734], [2.749, 5.838, 23.736], [4.045, 0.582, 23.364], [5.53, 2.334, 18.599], [4.322, 3.924, 18.019], [2.895, 4.118, 19.674], [6.781, 9.515, 19.979], [1.637, 4.089, 18.036], [1.97, 6.931, 17.785], [5.712, 9.414, 18.085], [2.795, 7.584, 21.777], [9.624, 7.803, 17.739], [5.19, 5.832, 23.787], [1.661, 0.896, 17.96], [8.0, 5.835, 23.741], [6.839, 2.285, 20.139], [0.038, 9.563, 17.483], [0.265, 4.085, 21.975], [4.784, 9.29, 16.26], [0.266, 7.584, 21.974], [10.444, 9.334, 23.787], [9.296, 7.584, 23.367], [1.875, 9.346, 20.034], [9.358, 2.59, 19.572], [5.638, 5.768, 18.343], [6.76, 7.58, 18.128], [3.209, 7.943, 16.513], [4.044, 4.081, 23.365], [8.045, 0.584, 21.783], [9.538, 0.765, 17.949], [8.001, 2.336, 23.742], [8.047, 7.583, 21.783], [0.36, 2.431, 18.193], [1.614, 5.747, 20.216], [6.632, 2.334, 22.267], [9.357, 9.39, 19.649], [9.734, 9.846, 15.731], [4.531, 6.267, 16.676], [2.795, 0.584, 21.778], [5.517, 0.584, 21.975], [9.298, 0.582, 23.366], [0.266, 0.584, 21.971], [1.38, 5.835, 22.261], [2.649, 7.416, 19.662], [5.192, 2.333, 23.792], [6.633, 9.333, 22.264], [8.247, 0.579, 19.588], [5.519, 7.583, 21.974], [9.295, 4.083, 23.369], [8.001, 9.336, 23.74], [8.384, 7.598, 19.403], [2.792, 4.084, 21.781], [10.442, 5.834, 23.79], [10.167, 1.178, 12.175], [6.312, 7.314, 11.687], [1.777, 9.362, 16.371], [0.517, 8.492, 14.395], [3.074, 4.789, 16.733], [5.216, 7.679, 13.337], [5.634, 9.981, 12.58], [8.139, 6.189, 12.83], [3.781, 0.659, 12.575], [8.996, 1.938, 13.605], [3.313, 7.742, 13.124], [5.499, 6.474, 14.878], [4.106, 5.86, 19.64], [7.679, 4.016, 14.111], [9.83, 5.558, 14.876], [3.332, 0.681, 16.099], [4.216, 5.034, 12.328], [10.452, 5.788, 17.246], [0.461, 3.525, 14.385], [9.273, 5.701, 19.215], [2.521, 7.246, 14.844], [8.612, 1.309, 15.903], [7.307, 6.297, 15.424], [2.59, 3.662, 15.242]]}, "structure_after_r2SCAN": {"cell_angstrom": [10.5, 10.5, 29.0], "elements": "O O O O O O O O O Si O O Si Si O Si Si Si O O O O O O O Si O O O O O Si O O O O O O O O O O Si Si Si O Si O O O Si O O O Si Si O O Si Si Si O Si O Si Si O O Si O Si Si O Hf O O O O O O O Hf Hf O O O Hf Hf O Hf O O O Hf Hf O Hf O O O Hf O O O O O O Hf O O O O Hf O O Hf O Hf Hf O O O O Hf O Hf O O O O O Hf O Hf Hf O Hf Hf O Hf O Hf O O Mg Mg O Ca Mg O Ca O O O Mg Mg O O O Ca Mg Ca Ca O O Ca O O", "tags": "100100010010101110101101110110001101111000110010000000101110111110110000222121121221112121122211111112121211212221111122122112111222221221222122111111111111111111111111", "positions_angstrom": [[2.725, 1.889, 10.655], [7.977, 2.748, 6.835], [0.426, 9.484, 7.418], [1.11, 7.934, 10.414], [2.584, 2.646, 5.708], [4.185, 0.449, 6.169], [9.515, 9.741, 5.231], [1.521, 5.483, 9.774], [2.039, 4.202, 7.734], [7.746, 1.691, 8.031], [10.088, 9.529, 12.054], [6.371, 1.012, 7.574], [2.318, 0.816, 9.48], [0.568, 9.525, 5.791], [4.481, 2.758, 15.591], [5.261, 4.837, 9.591], [1.356, 6.454, 11.03], [9.56, 9.828, 8.205], [5.549, 0.628, 10.312], [1.297, 8.131, 5.294], [8.468, 6.178, 10.113], [3.295, 10.063, 9.552], [8.597, 4.931, 5.594], [7.486, 8.935, 11.772], [7.405, 2.335, 9.454], [2.772, 1.883, 12.336], [0.085, 3.268, 6.206], [4.649, 5.078, 14.113], [5.491, 5.638, 10.971], [8.351, 9.051, 7.45], [9.152, 0.88, 8.035], [5.559, 10.349, 6.827], [3.52, 3.299, 12.854], [8.8, 4.037, 11.664], [2.138, 6.81, 7.47], [0.967, 0.145, 10.172], [9.296, 9.219, 9.681], [6.562, 2.537, 11.978], [1.231, 1.979, 12.868], [9.245, 4.48, 8.178], [2.243, 1.184, 7.86], [7.773, 6.522, 7.545], [8.126, 5.742, 14.26], [3.814, 3.766, 14.497], [9.147, 3.828, 6.669], [1.614, 5.299, 5.411], [7.873, 3.175, 12.728], [8.038, 7.598, 5.208], [1.598, 0.23, 5.458], [6.657, 4.666, 8.805], [1.607, 3.85, 6.216], [4.051, 5.562, 8.728], [10.165, 6.702, 6.574], [6.602, 9.758, 5.687], [6.129, 2.16, 10.42], [1.216, 6.734, 6.134], [2.005, 9.291, 12.441], [2.643, 6.296, 11.948], [4.862, 9.723, 9.611], [2.69, 1.112, 6.291], [8.967, 5.652, 11.552], [0.013, 6.006, 11.837], [8.666, 9.738, 11.106], [5.089, 8.601, 10.672], [1.024, 9.341, 11.201], [8.066, 5.465, 8.725], [4.976, 3.26, 10.0], [8.551, 0.807, 11.132], [8.619, 6.443, 6.172], [5.19, 9.317, 8.059], [2.451, 5.576, 8.482], [8.099, 9.102, 5.838], [4.852, 4.635, 21.51], [3.383, 8.136, 22.897], [2.087, 2.888, 23.272], [3.467, 2.936, 19.386], [4.529, 9.885, 23.323], [3.664, 8.763, 18.215], [9.539, 3.354, 16.093], [7.382, 4.637, 21.32], [6.185, 4.639, 17.715], [5.969, 6.385, 21.801], [0.718, 2.888, 21.797], [0.968, 2.868, 19.668], [6.286, 6.397, 19.718], [3.815, 1.011, 17.872], [0.719, 9.887, 21.795], [7.476, 4.639, 19.275], [9.78, 2.885, 23.324], [2.244, 1.256, 19.173], [6.402, 1.241, 17.431], [2.088, 9.89, 23.27], [2.086, 6.391, 23.271], [3.382, 1.135, 22.9], [4.881, 2.909, 17.912], [3.693, 4.646, 17.637], [2.271, 4.672, 19.21], [6.046, 10.151, 19.602], [1.011, 4.568, 17.599], [1.657, 7.222, 17.313], [5.244, 9.95, 17.71], [2.132, 8.137, 21.313], [9.377, 8.293, 17.571], [4.527, 6.384, 23.322], [1.147, 1.423, 17.473], [7.337, 6.388, 23.276], [6.157, 2.826, 19.61], [-0.312, 10.063, 17.167], [-0.398, 4.638, 21.511], [4.412, 9.759, 15.81], [-0.397, 8.137, 21.51], [9.781, 9.887, 23.323], [8.633, 8.137, 22.903], [1.278, 9.866, 19.453], [8.719, 3.075, 19.155], [5.02, 6.349, 18.078], [6.336, 8.14, 17.754], [2.909, 8.398, 16.141], [3.381, 4.634, 22.901], [7.383, 1.137, 21.318], [9.063, 1.171, 17.64], [7.339, 2.889, 23.277], [7.384, 8.136, 21.318], [-0.221, 2.898, 17.832], [0.952, 6.32, 19.737], [5.97, 2.887, 21.802], [8.637, 9.896, 19.389], [9.381, 10.208, 15.411], [4.228, 6.803, 16.279], [2.132, 1.137, 21.314], [4.854, 1.137, 21.51], [8.635, 1.135, 22.901], [-0.396, 1.137, 21.506], [0.718, 6.388, 21.797], [2.082, 7.92, 19.211], [4.529, 2.886, 23.327], [5.97, 9.886, 21.8], [7.62, 1.116, 19.181], [4.856, 8.136, 21.509], [8.632, 4.636, 22.904], [7.338, 9.889, 23.275], [7.895, 8.055, 19.047], [2.13, 4.637, 21.316], [9.78, 6.387, 23.325], [10.071, 1.251, 12.194], [6.265, 7.379, 11.658], [1.421, 9.752, 16.023], [0.242, 8.73, 14.21], [2.462, 5.525, 16.307], [5.086, 7.844, 13.232], [5.484, 10.002, 12.618], [8.004, 6.353, 12.662], [3.671, 0.807, 13.108], [8.869, 2.146, 13.459], [3.174, 7.852, 12.974], [5.428, 6.739, 14.767], [3.51, 6.396, 19.413], [7.509, 4.214, 13.934], [9.696, 5.811, 14.624], [2.923, 1.015, 15.558], [4.138, 5.1, 12.233], [9.964, 6.238, 16.989], [0.208, 3.761, 14.235], [8.675, 6.124, 18.811], [2.153, 7.466, 14.591], [8.125, 1.638, 15.637], [7.234, 6.532, 15.273], [2.304, 4.074, 15.012]]}, "run_times": ["melt and quench of 2 cells with the learned potential PET-MAD, 64 runs (168 atoms): 3,122 to 6,261 s each on 4 vCPUs (AMD EPYC, Intel Xeon).", "r²SCAN relaxation, 127 runs (168 atoms): 114 to 1,164 s each on 16 vCPUs (AMD EPYC, Intel Xeon).", "HSE06 single point, 4 runs (168 atoms): 612 to 856 s each on 16 vCPUs (AMD EPYC, Intel Xeon)."]}